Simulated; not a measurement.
{"formula": "Ba2PtSbN", "space_group": "P4/mmm", "property": "plasma frequency and Fermi velocity", "method": {"name": "r²SCAN+rVV10", "program": "The DFT code and BoltzTraP2 26.3.1", "known_error": "In our tests on 28 metals, its plasma frequencies missed the measured ones by 13% in the median and were mostly too high, most of all in the magnets Fe and FeSn, at 1.7 and 2.6 times the measured."}, "notes": ["BoltzTraP2 interpolated the bands from 364 irreducible k-points. The sums over the Fermi surface are at 300 K, without spin–orbit coupling. The plasma frequency is Drude's, unscreened. All electrons are taken to have one mean free path λ, which isn't calculated. Correlations that make electrons heavier are left out."], "caution": "Some of these results are doubtful; see the notes after them.", "values": {"plasma_frequency_eV": 4.29, "rms_fermi_velocity_1e5_m_per_s": 8.58, "resistivity_times_mean_free_path_1e-16_ohm_m2": 23.0, "lowest_plasma_frequency_eV": 0.77, "highest_plasma_frequency_eV": 7.35, "resistivity_times_mean_free_path_along_best_axis_1e-16_ohm_m2": 7.88, "resistivity_times_mean_free_path_along_worst_axis_1e-16_ohm_m2": 589}, "structure": {"cell": {"a": 6.025, "c": 3.77}, "sites": [["Ba", "2e", 0, 0.5, 0.5], ["Pt", "1a", 0, 0, 0], ["Sb", "1c", 0.5, 0.5, 0], ["N", "1b", 0, 0, 0.5]], "relaxed_in": "r²SCAN+rVV10", "starting_structure": "a calculated one from the Alexandria database"}, "ground_state": {"method": "r²SCAN+rVV10", "program": "dft", "energy_above_hull_meV_per_atom": 73, "magnetic_order": "none"}, "notes_on_the_results": {"notes": ["The plasma frequency is 0.77 eV in the ab plane and 7.35 along c, with a root mean square of 4.29. On their own k-mesh, these sums have 0.26 states per eV and atom at the Fermi level.", "The resistivity times λ is 589 × 10⁻¹⁶ Ω m² in the ab plane and 7.88 along c, with a harmonic mean of 23.0.", "Its free electrons move almost only along one direction. Such a metal often opens a gap by a Peierls distortion, which needs a larger cell or less symmetry than the relaxation allows."]}, "run_times": {"this_property": ["r²SCAN+rVV10 single point with band energies, 2 runs (5 atoms, 350 k-points): 14 s (bands at 69 k-points) and 16 s (bands at 165 k-points) on 4 vCPUs (Intel Xeon).", "r²SCAN+rVV10 single point with band energies, 3 runs (5 atoms, 350 k-points): from 5 s (bands at 320 k-points) to 11 s (bands at 364 k-points) on 16 vCPUs, summing to 26 s.", "BoltzTraP2, band interpolation and Boltzmann transport, 3 runs (5 atoms, 3 bands): from 3 s (165 irreducible k-points) to 4 s (364 irreducible k-points) on 4 vCPUs (Intel Xeon), summing to 11 s.", "Together these used 9.7 vCPU-minutes."]}}